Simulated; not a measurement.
{"formula": "CaBiO3", "space_group": "C2/c", "property": "effective masses", "method": {"name": "r²SCAN without spin–orbit coupling or phonons, as the bare bands' conductivity masses, averaged over each edge's carriers at 300 K", "program": "The DFT code and BoltzTraP2 26.3.1", "known_error": "In our tests against HSE06 with spin–orbit coupling, r²SCAN's mean masses were 8% off for the electrons of 12 semiconductors and 13% off for the holes of nine, which were mostly too light."}, "notes": ["A carrier's mass is the harmonic mean over directions.", "The distance to the next band is the least at one k-point, among the states within 0.1 eV of the edge.", "Spin–orbit coupling on its heavy atoms can change the masses markedly.", "Coordinates of k are in the reciprocal axes of the conventional cell.", "The remaining notes are on the crystal's structure and ground state.", "The gap in r²SCAN is typically 20 to 30% too narrow, by our tests."], "structure": {"cell": {"a": 10.481, "b": 5.914, "c": 10.019, "beta": 110.29}, "sites": [["Ca", "8f", 0.1439, 0.1821, 0.6238], ["Bi", "4c", 0.25, 0.25, 0], ["Bi", "4e", 0, 0.2913, 0.25], ["O", "8f", 0.0695, 0.2267, 0.0521], ["O", "8f", 0.1572, 0.4344, 0.8097], ["O", "8f", 0.1883, 0.057, 0.3906]], "relaxed_in": "r²SCAN", "starting_structure": "a calculated one from the Alexandria database"}, "values": {"electron_mass_mₑ": 0.59, "electron_masses_by_direction_mₑ": {"at 5° from the normal to the ab plane": 0.36, "along b": 0.82, "at 5° from a": 0.91}, "electron_density_of_states_mass_mₑ": 0.63, "effective_density_of_conduction_states_at_300_K_per_cm3": 1.2e+19, "conduction_bottom_at": "Γ", "distance_to_the_next_conduction_band_eV": 1.57, "hole_mass_mₑ": 2.5, "hole_masses_by_direction_mₑ": {"along b": 1.8, "at 15° from the normal to the bc plane": 2.7, "at 15° from c": 3.9}, "hole_density_of_states_mass_mₑ": 6.7, "effective_density_of_valence_states_at_300_K_per_cm3": 4.4e+20, "valence_top_at": "near k = (0, 0.54, 0)", "distance_to_the_next_valence_band_eV": 0.02}, "ground_state": {"method": "r²SCAN", "program": "dft", "energy_above_hull_meV_per_atom": 39, "magnetic_order": "none"}, "notes_on_the_results": {"notes": ["The remaining notes are on the crystal's structure and ground state.", "Another structure of this formula, one from OQMD in space group R3, lies 39 meV per atom below the crystal."]}, "run_times": {"this_property": ["r²SCAN single point with band energies, 6 runs (20 atoms, 32 k-points): from 10 s (bands at 57 k-points) to 36 s (bands at 320 k-points) on 16 vCPUs (AMD EPYC), summing to 1.9 min.", "BoltzTraP2, band interpolation and Boltzmann transport (20 atoms, 3 bands, 628 irreducible k-points): 20 s on 4 vCPUs (AMD EPYC).", "Together these used 31 vCPU-minutes."]}}